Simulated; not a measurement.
{"formula": "Sr2MgNi16", "space_group": "R3m", "property": "Bader charges", "method": {"name": "r²SCAN, with Bader's analysis of the density", "program": "our DFT code", "known_error": "In our tests on over 100 crystals, our DFT code's and VASP's mean charges of an element differed by 0.01 e in the median, and by about 0.3 e at most, in perchlorates, where our DFT code's match a calculation with all the electrons."}, "notes": ["Sites are numbered by element in the order of the structure's list, and are given only where an element's atoms differ by 0.05 e or more.", "A Bader charge is not an oxidation state: in a salt it's usually smaller, and in an alloy it also counts how the atoms share the space.", "Our own script averages the atoms' charges, and gives any maximum of the density on a bond between two like atoms of a non-metal or metalloid to those atoms.", "Electrons between the atoms, as in an electride, count as an atom's unless the density has a maximum there.", "The remaining notes are on the crystal's structure and ground state.", "r²SCAN can give a metal moments that are too large, or that the real one lacks, and can choose the wrong order."], "values": {"mean_charges_e": {"Sr": 1.3, "Mg": 1.59, "Ni": -0.26}, "charges_of_unlike_sites_e": {"Ni1": -0.17, "Ni2": -0.23, "Ni3": -0.35, "Ni4": -0.32, "Ni5": -0.22}, "mean_basin_volumes_Å3": {"Sr": 15.9, "Mg": 5.1, "Ni": 13.2}}, "structure": {"cell": {"a": 8.435, "c": 12.096}, "sites": [["Sr", "3a", 0, 0, 0], ["Sr", "3a", 0, 0, 0.305], ["Mg", "3a", 0, 0, 0.559], ["Ni", "3a", 0, 0, 0.7557], ["Ni", "9b", 0.1621, 0.8379, 0.8323], ["Ni", "9b", 0.1688, 0.8312, 0.1448], ["Ni", "9b", 0.1699, 0.8301, 0.4884], ["Ni", "18c", 0.0446, 0.3783, 0.3224]], "relaxed_in": "r²SCAN", "starting_structure": "a calculated one from the Alexandria database"}, "ground_state": {"method": "r²SCAN", "program": "our DFT code", "energy_above_hull_meV_per_atom": 41, "magnetic_order": "ferromagnetic"}, "run_times": {"this_property": ["Our DFT code, r²SCAN single point with Bader charges (19 atoms, 400 k-points, spin-polarised): 3.2 min on 16 vCPUs (Intel Xeon)."]}}